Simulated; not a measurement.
{"formula": "Au6ZnSn2", "space_group": "Cmmm", "property": "plasma frequency and Fermi velocity", "method": {"name": "r²SCAN", "program": "The DFT code and BoltzTraP2 26.3.1", "known_error": "In our tests on 28 metals, its plasma frequencies missed the measured ones by 13% in the median and were mostly too high, most of all in the magnets Fe and FeSn, at 1.7 and 2.6 times the measured."}, "notes": ["BoltzTraP2 interpolated the bands from 3675 irreducible k-points. The sums over the Fermi surface are at 300 K, without spin–orbit coupling. The plasma frequency is Drude's, unscreened. All electrons are taken to have one mean free path λ, which isn't calculated. Correlations that make electrons heavier are left out."], "values": {"plasma_frequency_eV": 5.49, "rms_fermi_velocity_1e5_m_per_s": 7.93, "resistivity_times_mean_free_path_1e-16_ohm_m2": 14.2, "lowest_plasma_frequency_eV": 5.36, "highest_plasma_frequency_eV": 5.61, "resistivity_times_mean_free_path_along_best_axis_1e-16_ohm_m2": 13.4, "resistivity_times_mean_free_path_along_worst_axis_1e-16_ohm_m2": 14.7}, "structure": {"cell": {"a": 7.313, "b": 13.827, "c": 3.564}, "sites": [["Au", "4g", 0.2079, 0, 0], ["Au", "8q", 0.1953, 0.3463, 0.5], ["Zn", "2c", 0.5, 0, 0.5], ["Sn", "4i", 0, 0.1928, 0]], "relaxed_in": "r²SCAN", "starting_structure": "a calculated one from the Alexandria database"}, "ground_state": {"method": "r²SCAN", "program": "dft", "energy_above_hull_meV_per_atom": 97, "magnetic_order": "none"}, "notes_on_the_results": {"notes": ["The plasma frequency is 5.61 eV along c, 5.49 along b and 5.36 along a, with a root mean square of 5.49. On their own k-mesh, these sums have 0.37 states per eV and atom at the Fermi level.", "The resistivity times λ is 13.4 × 10⁻¹⁶ Ω m² along c, 14.5 along b and 14.7 along a, with a harmonic mean of 14.2."]}, "run_times": {"this_property": ["r²SCAN single point with band energies (9 atoms, 256 k-points, bands at 79 k-points): 22 s on 4 vCPUs (Intel Xeon).", "r²SCAN single point with band energies, 12 runs (9 atoms, 256 k-points): from 12 s (bands at 508 k-points) to 30 s (bands at 918 k-points) on 16 vCPUs, summing to 3.8 min.", "BoltzTraP2, band interpolation and Boltzmann transport, 4 runs (9 atoms, 7 bands): from 14 s (79 irreducible k-points) to 24 s (1,364 irreducible k-points) on 4 vCPUs (Intel Xeon), summing to 72 s.", "BoltzTraP2, band interpolation and Boltzmann transport (9 atoms, 7 bands, 3,675 irreducible k-points): 52 s on 32 vCPUs (AMD EPYC).", "Together these used 95 vCPU-minutes."]}}